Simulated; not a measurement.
{"formula": "CaAuAl6", "space_group": "P4/mmm", "property": "optical response and colour of a metal", "method": {"name": "r²SCAN", "program": "dft", "known_error": "In our tests on 21 metals, its reflectance near 633 nm missed the measured one by 4 percentage points in the median, but by 19 to 28 in copper, TiN and AuAl₂, and in an earlier test by 38 in VN."}, "notes": ["The spectrum is that of independent particles, without local fields or spin–orbit coupling. The free electrons' damping isn't calculated, but taken as 0.1 eV. The transitions between bands are smeared by 0.1 eV, and their lifetimes, which would smooth peaks and dips, are left out.", "A reflectance is a flat surface's at normal incidence, and the colour is that of its mirror reflection in daylight. They and ε are means over polarisations. The film is free-standing and has that mean ε, and the sunlight is AM1.5G. The sphere is far smaller than the wavelength, and a value for a range is a mean over photon energy. The dip is the lowest clear local minimum from 390 to 750 nm, and its place is only rough.", "The lowest plasmon is taken as the first energy at which ε₁ rises through zero with an ε₂ under 2, or under 5 if that zero is sharp. The strongest peak of energy loss can lie far higher. Over 8 eV ε₁ often grazes zero, so the plasmon can be many eV wide, and another zero could have counted. Its energy hasn't been tested against measurement."], "values": {"unscreened_plasma_energy_of_free_electrons_eV": 4.22, "least_unscreened_plasma_energy_over_polarisations_eV": 3.65, "polarisation_of_plasmon_and_onset": "across c", "lowest_plasmon_eV": 13.38, "interband_onset_eV": null, "reflectance_percent": {"450 nm": 61, "550 nm": 59, "633 nm": 52, "650 nm": 52}, "permittivity_at_633_nm": {"ε1": 8.4, "ε2": 24}, "dip_in_reflectance": {"wavelength_nm": 650, "reflectance_percent": 52}, "interband_ε2": {"0.5 eV": 30, "0.75 eV": 29, "1 eV": 33, "1.25 eV": 30, "1.5 eV": 29, "2 eV": 24, "3 eV": 26, "5 eV": 4.1}, "colour_CIELAB": {"L*": 80, "a*": -4, "b*": -3, "C*": 5}, "sunlight_absorbed_by_an_opaque_piece_percent": 41, "daylight_through_a_10_nm_film_percent": 14, "width_of_hyperbolic_range_eV": 0.0, "absorption_of_a_small_sphere_in_water_um2_per_um3": {"400 to 700 nm": 9.1, "700 to 1350 nm": 4.5}, "mean_interband_ε2_from_800_to_2500_nm": 30}, "structure": {"cell": {"a": 4.25, "c": 8.749}, "sites": [["Ca", "1a", 0, 0, 0], ["Au", "1b", 0, 0, 0.5], ["Al", "2h", 0.5, 0.5, 0.1465], ["Al", "4i", 0, 0.5, 0.3272]], "relaxed_in": "r²SCAN", "starting_structure": "a calculated one from the Alexandria database"}, "ground_state": {"method": "r²SCAN", "program": "dft", "energy_above_hull_meV_per_atom": 18, "magnetic_order": "none"}, "notes_on_the_results": {"notes": ["The free electrons' plasma energy is 4.22 eV (4.5 across c and 3.6 along c). The plasmon is given for light polarised across c, where the crystal conducts best. That polarisation's ε₁ first rises through zero at 0.77 eV, but with an ε₂ of 33 that is too damped to count as a plasmon. The lowest zero that is sharp, or has little loss, is the plasmon at 13.38 eV.", "Up to 8 eV, the mean ε₂ of the transitions between bands has local peaks of 33 at 1.0 eV and 32 at 2.3 eV. For light polarised across c, the ε₂ of the transitions between bands is already over 1 at 0.3 eV, the lowest energy that is looked at, so no onset is given. A clear window, in which it stays under 1 just above the plasmon, is looked for only where the plasmon lies under 5 eV.", "At 633 nm, depending on the polarisation, it reflects 49% across c and 58% along c, a contrast of 9 points.", "The absorption of a small sphere of it in water has no strong, clear peak between 0.5 and 5 eV, but rises to 86 μm² per μm³ by 5 eV. The sphere's plasmon needs ε₁ near −3.5 and a small ε₂.", "From 2.21 eV to 2.47 eV, ε₁ is negative for one polarisation and positive for another, and that is the widest of several such stretches. But to count as hyperbolic it has to be larger in size than ε₂ in both, and no such range is 0.05 eV wide. Within that stretch it comes nearest at 2.34 eV, where ε is 5.6 + 33i across c and −4.7 + 29i along c."]}, "run_times": {"this_property": ["r²SCAN single point with independent-particle optics (8 atoms, 384 k-points, 192-point k-mesh for the optics, 75 bands, k·p interpolation between the k-points): 54 s on 4 vCPUs (AMD EPYC)."]}}